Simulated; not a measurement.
{"formula": "Ba2TaN3", "space_group": "Cmcm", "property": "lattice thermal conductivity", "of": {"temperature_K": 300}, "method": {"name": "harmonic phonons by finite displacements in r²SCAN", "program": "Our DFT code for the forces and phonopy 4.13 for the interpolation, with our own scripts for the force constants and sums", "known_error": "In our tests of r²SCAN, 11 of 136 crystals with a measured structure had an imaginary mode, and in 7 crystals whose lowest mode was at 20i to 73i cm⁻¹, VASP's lay within 9 cm⁻¹ of it."}, "notes": ["Wavevectors q are in the reciprocal axes of the conventional cell.", "The values leave out spin–orbit coupling.", "The remaining notes are on the crystal's structure and ground state.", "One of its competing phases is an azide, and r²SCAN makes azides too stable beside N₂. So an azide can seem stable though the real one would release energy by giving off N₂.", "The gap in r²SCAN is typically 20 to 30% too narrow, by our tests."], "structure": {"cell": {"a": 12.112, "b": 6.783, "c": 6.166}, "sites": [["Ba", "8g", 0.154, 0.2842, 0.25], ["Ta", "4c", 0, 0.8219, 0.25], ["N", "4a", 0, 0, 0], ["N", "8g", 0.1348, 0.672, 0.25]], "relaxed_in": "r²SCAN", "starting_structure": "a guess, made by putting other elements into another crystal's structure, and relaxing or resizing it with learned potentials"}, "values": {"conductivity_W_per_m_K": null}, "ground_state": {"method": "r²SCAN", "program": "our DFT code", "energy_above_hull_meV_per_atom": 35, "magnetic_order": "none"}, "notes_on_the_results": {"notes": ["No conductivity was calculated, since the Boltzmann equation needs every phonon to be real.", "There are imaginary modes at 3 of the 6 wavevectors that were calculated. The lowest calculated mode is 82i cm⁻¹ at q = (1/2, 1/2, 0). It has 89% of its kinetic energy on N and 11% on Ba. N moves furthest. So the crystal would distort at 0 K, unless zero-point motion prevents it. Heat can make such a structure stable, which harmonic phonons can't show.", "The remaining notes are on the crystal's structure and ground state.", "The crystal lies 35 meV per atom above another structure of this formula, one from the Materials Project in space group C2/c."]}, "run_times": {"this_property": ["Our DFT code, r²SCAN single point (12 atoms, 128 k-points): 25 s on 4 vCPUs (Intel Xeon).", "Our DFT code, r²SCAN single point, 54 runs: from 7 s (12 atoms, 128 k-points) to 57 s (24 atoms, 64 k-points) on 16 vCPUs, summing to 24 min.", "Our DFT code, r²SCAN DFPT permittivity and Born charges with their ground state (12 atoms, 72 k-points, further k-points of its own for the field's response): 68 s on 16 vCPUs (Intel Xeon).", "phonopy, phonon spectrum and thermal properties from given force constants (12 atoms): 6 s on 4 vCPUs (Intel Xeon).", "phonopy, phonon density of states from given force constants (12 atoms): 3 s on 4 vCPUs (Intel Xeon).", "Together these used 6.7 vCPU-hours."]}}